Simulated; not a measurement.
{"formula": "Sr5CaAl2O8F2", "space_group": "Fmm2", "property": "point defect", "of": {"defect": "Si on Al's site"}, "method": {"name": "DD-RSH-CAM supercell at one k-point, with the atoms held where r²SCAN left them after a search in PBEsol, and corrected for its size", "program": "VASP 6.6.1, with our DFT code for the band gap and the permittivities, and pydefect 0.10.1 for the correction", "known_error": "Seventeen donors' levels were 0.19 eV from measured ones on average, but the six deeper than 0.1 eV were 0.4 off and the worst 1.7."}, "notes": ["Charges from +1 to −3 were calculated, in a supercell of 72 atoms whose images lie 9.5 Å apart. There, at one mean-value k-point, away from Γ, VASP relaxed 21 defect structures with PBEsol, and then, with r²SCAN, the best at each charge that the defect held. A relaxation stops, often at its first step in the second functional, once it is predicted to gain under 4 meV more in the first or 8 meV in the second, and that gain is counted. One that runs out of steps may have up to 50 meV left. The size correction (after Kumagai and Oba) uses a static permittivity of 16.1 to 17.1 by axis.", "Only the nearest neighbours are listed, so longer bonds may be left out.", "In our tests on nine oxides of Zn, Cd or main-group metals, DD-RSH-CAM's gap was always wider than the measured one, by 0.7 eV on average. So this gap may be too wide, and levels may lie nearer one edge or both than is given.", "The remaining notes are on the crystal's structure and ground state.", "The gap in r²SCAN is typically 20 to 30% too narrow, by our tests."], "caution": "Some of these results are doubtful; see the notes after them.", "structure": {"cell": {"a": 9.514, "b": 11.077, "c": 9.41}, "sites": [["Sr", "4a", 0, 0, 0], ["Sr", "8b", 0.25, 0.25, 0.0903], ["Sr", "8d", 0.1678, 0, 0.3359], ["Ca", "4a", 0, 0, 0.6623], ["Al", "8c", 0, 0.2497, 0.3366], ["O", "8c", 0, 0.1471, 0.4831], ["O", "8c", 0, 0.1466, 0.1934], ["O", "16e", 0.1418, 0.1473, 0.8327], ["F", "8d", 0.2441, 0, 0.5872]], "relaxed_in": "r²SCAN", "starting_structure": "a calculated one from the Materials Project"}, "values": {"host_band_gap_eV": 7.8, "stable_charges": [1, -1, -3], "transition_levels": [{"charges": "+1/-1", "above_valence_band_eV": 6.82, "below_conduction_band_eV": 0.98}, {"charges": "-1/-3", "above_valence_band_eV": 7.38, "below_conduction_band_eV": 0.43}]}, "ground_state": {"method": "r²SCAN", "program": "our DFT code", "energy_above_hull_meV_per_atom": 9, "magnetic_order": "none"}, "notes_on_the_results": {"notes": ["VASP then ran DD-RSH-CAM on six of the defect's structures and on the perfect cell, with the atoms held. Those are the states that were stable in r²SCAN or might become so, and the hybrid hasn't tested any other charge. The valence-band top is the perfect cell's highest level, moved by r²SCAN's step from its k-point to the true top, and the gap of 7.8 eV is DD-RSH-CAM's by our DFT code. DD-RSH-CAM's share of exact exchange falls from 100% at short range to 31% at long range, which is the inverse of the crystal's electronic permittivity, and is half way between at 0.3 Å.", "As the Fermi level rises through the gap, the defect's charge goes from +1 to −1, then −3. (+1/−1) lies 6.82 eV above the valence-band top and 0.98 eV below the conduction-band bottom. It takes more than one electron at once (negative U), and there the charge 0 lies 0.61 eV higher. (−1/−3) lies 7.38 eV above the valence-band top and 0.43 eV below the conduction-band bottom. It takes more than one electron at once (negative U), and there the charge −2 lies 0.17 eV higher.", "Counting from the valence-band top, the study from r²SCAN's energies, in HSE06's gap of 6.0 eV, has (+1/0) at 5.18 eV; (0/−1) unsettled at 5.82 eV. That puts (+1/0) 0.81 eV below HSE06's conduction-band bottom. That study's energy at a charge of 0 isn't plain r²SCAN's, whose self-interaction tends to spread a carrier. The trapped electron's energy is taken from its orbital, as calculated in the same structure without that carrier. Not all of that study's levels are settled.", "At a charge of +1, it has 4 O at 1.65 Å, where Al had 4 O at 1.77 Å. At a charge of −1, it has 3 O at 1.70 to 1.75 Å, where Al had 4 O at 1.77 Å (of which 1 O is now 2.50 Å away), and lies 0.5 Å off the site, and one O atom has moved 0.9 Å off its site. At a charge of −3, it has 3 O at 1.72 to 1.76 Å, where Al had 4 O at 1.77 Å (of which 1 O is now 2.40 Å away), and lies 0.5 Å off the site, and 2 O atoms have moved 0.8 to 1.0 Å off their sites.", "At a charge of −1, DD-RSH-CAM leaves a force of 0.7 eV/Å, net of any in the perfect cell, on an atom, so that state might gain up to some tenths of an eV by relaxing. With self-interaction taken out, the study in r²SCAN traps an electron 0.81 eV from the conduction-band bottom, at a charge of 0. Methods can differ by half an eV or more on such a carrier, even on one structure."]}, "run_times": {"this_property": ["Our DFT code, r²SCAN DFPT permittivity and Born charges with their ground state (18 atoms, 36 k-points, further k-points of its own for the field's response): 16 s on 16 vCPUs (AMD EPYC).", "Our DFT code, RPA@r²SCAN dielectric matrix at one q-point with its ground state (18 atoms, 4 k-points, 1,034 empty bands, 150 eV screening cutoff): 51 s on 16 vCPUs (Intel Xeon).", "Our DFT code, DD-RSH-CAM single point (18 atoms, 3×3×3 k-mesh): 36 s on 16 vCPUs (Intel Xeon).", "Our DFT code, DD-RSH-CAM's screened stand-in single point with band energies (18 atoms, 3×3×3 k-mesh, bands at 2 k-points): 70 s on 16 vCPUs (Intel Xeon).", "Our DFT code, r²SCAN single point (18 atoms, 36 k-points): 14 s on 4 vCPUs (Intel Xeon).", "Our DFT code, HSE06 single point with band energies (18 atoms, 3×3×3 k-mesh, bands at 2 k-points): 69 s on 16 vCPUs (Intel Xeon).", "Our DFT code, r²SCAN single point with band energies (18 atoms, 75 k-points, bands at 4 k-points): 16 s on 4 vCPUs (Intel Xeon).", "Our DFT code, r²SCAN DFPT Γ-point phonons, permittivity and Born charges with their ground state (18 atoms, 36 k-points, further k-points of its own for the field's response): 35 s on 16 vCPUs (AMD EPYC).", "pydefect, finite-size charge corrections, 33 runs: 2 to 5 s each on 4 vCPUs (AMD EPYC), summing to 86 s.", "Its runs, timed or not, include those on the perfect crystal, and the semilocal search for the defect's structures."]}}